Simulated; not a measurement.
{"series": "Loss of Cl from M(CF3)Cl2 as a radical, in the gas", "what_changes": "the central atom, M", "about": "These values are gathered from the members' own records, and the series may have further members that aren't given here. A pair of members is compared in the methods that have both. The methods disagree on it if two put it in opposite orders, each by more than any stated margin, and it's otherwise too close to tell if one is within that margin. Signs are counted likewise. A percentage is null where the mean size is within the margin. Agreement between methods doesn't show that they're right.", "quantities": [{"quantity": "the reaction's enthalpy at 298 K, in kJ/mol", "methods_and_checks": ["Single points, in Gaussian bases, on PBE0-D3(BJ) structures, with shared vibrational and spin–orbit terms. CCSD(T) is in a triple-zeta basis, with MP2's correction to quadruple zeta. A member may never have been made. The check that follows covers only the members that are marked as within it. On 36 measured main-group bond enthalpies (nearly all to H, halogens or alkyls, and none of them to Ga or In), ωB97M-V is off by a mean of 10 kJ/mol (3.1%), and passes the marks that were set beforehand."], "members": [{"member": "B(CF3)Cl2", "ωB97M-V": 518.6, "PBE0-D3(BJ)": 503.8, "r²SCAN-D4": 498.7, "ωB97M(2)": 512.8, "CCSD(T)": 504.2}, {"member": "Al(CF3)Cl2", "ωB97M-V": 491.0, "PBE0-D3(BJ)": 472.0, "r²SCAN-D4": 477.1, "ωB97M(2)": 484.4, "CCSD(T)": 483.1}, {"member": "Ga(CF3)Cl2", "ωB97M-V": 409.3, "PBE0-D3(BJ)": 404.0, "r²SCAN-D4": 404.3, "ωB97M(2)": 413.4, "CCSD(T)": 412.2}, {"member": "In(CF3)Cl2", "ωB97M-V": 370.3, "PBE0-D3(BJ)": 359.2, "r²SCAN-D4": 358.1, "ωB97M(2)": 368.6, "CCSD(T)": 361.0}], "agreement": {"margin": 4.0, "all methods": {"on_each_member's_sign": {"agree": 4, "disagree": 0}, "on_each_pair's_order": {"agree": 6, "disagree": 0}}, "PBE0-D3(BJ) against ωB97M-V": {"on_each_member's_sign": {"agree": 4, "disagree": 0}, "on_each_pair's_order": {"agree": 6, "disagree": 0}, "mean_difference": -12.6, "mean_absolute_difference_as_percent_of_the_mean_size": 2.8, "mean_absolute_difference_in_changes_between_members_as_percent_of_their_mean_size": 8.5}, "r²SCAN-D4 against ωB97M-V": {"on_each_member's_sign": {"agree": 4, "disagree": 0}, "on_each_pair's_order": {"agree": 6, "disagree": 0}, "mean_difference": -12.8, "mean_absolute_difference_as_percent_of_the_mean_size": 2.9, "mean_absolute_difference_in_changes_between_members_as_percent_of_their_mean_size": 8.8}, "ωB97M(2) against ωB97M-V": {"on_each_member's_sign": {"agree": 4, "disagree": 0}, "on_each_pair's_order": {"agree": 6, "disagree": 0}, "mean_difference": -2.5, "mean_absolute_difference_as_percent_of_the_mean_size": 1.0, "mean_absolute_difference_in_changes_between_members_as_percent_of_their_mean_size": 6.9}, "CCSD(T) against ωB97M-V": {"on_each_member's_sign": {"agree": 4, "disagree": 0}, "on_each_pair's_order": {"agree": 6, "disagree": 0}, "mean_difference": -7.18, "mean_absolute_difference_as_percent_of_the_mean_size": 1.9, "mean_absolute_difference_in_changes_between_members_as_percent_of_their_mean_size": 10.1}}}, {"quantity": "the length of the bond that breaks, in Å", "methods_and_checks": ["Relaxed in PBE0-D3(BJ), in the DFT code. On 33 measured gas-phase bond lengths, PBE0-D3(BJ) is off by a mean of 0.009 Å (0.5%), and passes the marks that were set beforehand."], "members": [{"member": "B(CF3)Cl2", "PBE0-D3(BJ)": 1.723}, {"member": "Al(CF3)Cl2", "PBE0-D3(BJ)": 2.067}, {"member": "Ga(CF3)Cl2", "PBE0-D3(BJ)": 2.107}, {"member": "In(CF3)Cl2", "PBE0-D3(BJ)": 2.304}]}]}